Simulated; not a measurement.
{"material": "Pd₂B on F-terminated diamond(110)", "family": "contacts to diamond", "design": {"semiconductor": "diamond", "face": "(110)", "contact": "Pd2B", "termination": "F"}, "name": "Pd₂B on F-terminated diamond(110)", "semiconductor": "diamond", "semiconductor_face": "(110)", "contact": "Pd2B", "contact_structure": "relaxed from COD 1511294", "contact_space_group": "Pnnm", "spin": "none, so any magnetic order is left out", "terminating_element": "F", "segregated_element": null, "method": "Periodic cells of alternating semiconductor and contact, each with two interfaces and its own orientation of the contact, which takes the strain. The learned potential PET-MAD chose each cell's endings and arrangement. Our DFT code then relaxed all but the semiconductor's middle in r²SCAN (PAW, 480 eV). A barrier joins r²SCAN's Fermi level to the bulk's HSE06 band edges through the electrostatic potential in that middle, with spin–orbit coupling in the valence edge. It and the interface energy are means of the cell's two interfaces. The interface energy is against the bulk semiconductor and the strained contact, whose strain energy is the learned potential's, at the chemical potentials given, which are in the middle of any range that is left free, and against the pure element for any added atoms. That with no reservoir has each cell at the potentials that favour it least, of those that the two crystals allow. A relaxation has settled once its forces are under 0.12 eV/Å and the next step promises under 0.03 eV, or once they are under 0.35 eV/Å and two steps have gained under 0.03 eV.", "check_against_measurements": {"summary": "This method failed its comparison with measurements on such contacts. Against published hole barriers of 38 contacts on bare or terminated diamond, it was 0.62 eV off (root mean square), and 0.31 eV too high on average. The difference between two contacts or terminations was 0.66 eV off, which ties with the 0.67 eV of predicting none. Compounds and interface energies are unchecked. That comparison came before terminated faces were made to keep their order, and a rerun of most of those cases was no better. The calculated gap is 5.30 eV, against a measured 5.47 (as quoted by Baumann and Nemanich, Journal of Applied Physics 83, 2072, 1998). So these values are this method's, and aren't known to be a real contact's.", "properties": {}}, "notes": ["with one cell, the barrier is that of the arrangement found, and another search could give a different one", "the interface energy includes the added atoms' binding, against their own gas or crystal, so it can be negative", "every interface is clean and at 0 K; the search lets the outer 3 to 4 Å of each crystal mix, which for a reactive metal can take up most or all of the contact, as that may be only 11 Å thick", "the search is short and can miss the lowest arrangement, and the barriers have no image lowering or band bending", "the k-mesh is shifted to leave out the zone's centre, so states at a band's very edge aren't sampled; a negative barrier means that the Fermi level lies in the band, and its size is rough", "VASP supplied the band edges' small steps from the k-mesh to the true extrema, and the spin–orbit shift", "each face has one terminating atom for each of its outer atoms, and the search favoured arrangements that keep that layer on it under the contact"], "caution": "Some of these results are doubtful; see the notes after them.", "electron_barrier_eV": 0.61, "hole_barrier_eV": 4.68, "hse06_band_gap_eV": 5.3, "interface_energy_J_per_m2": -3.33, "interface_energy_with_no_reservoir_J_per_m2": -3.07, "values_are": "means over the cells", "cells_without_a_result": 0, "barrier_standard_error_eV": 0.23, "barrier_standard_error_is": "from the 0.23 eV by which such a contact's cells usually scatter", "chemical_potentials_against_the_elements_eV": {"C": 0.0, "Pd": -0.21, "B": -0.43}, "cells": [{"contact_face": "(101)", "contact_strains_percent": [-1.9, -5.7], "area_angstrom2": 53.8, "formula": "C180B16F24Pd40", "electron_barrier_eV": 0.61, "hole_barrier_eV": 4.68, "interface_energy_J_per_m2": -3.33, "k_mesh": [6, 4, 1], "largest_force_eV_per_angstrom": 0.453, "relaxation_settled": false, "thickest_mixed_layer_angstrom": 0.0, "contact_atoms": 56, "contact_atoms_over_3.6_angstrom_from_the_semiconductors": 56, "structure_from_the_learned_potential": {"lattice_angstrom": [[5.035, 0.0, 0.0], [0.0, 10.682, 0.0], [-0.075, 3.568, 36.616]], "species": ["Pd", "Pd", "Pd", "Pd", "Pd", "Pd", "Pd", "Pd", "B", "B", "B", "B", "Pd", "Pd", "Pd", "Pd", "F", "F", "F", "F", "F", "F", "F", "F", "F", "F", "F", "F", "C", "C", "C", "C", "C", "C", "C", "C", "C", "C", "C", "C", "C", "C", "C", "C", "C", "C", "C", "C", "C", "C", "C", "C", "C", "C", "C", "C", "C", "C", "C", "C", "C", "C", "C", "C", "C", "C", "C", "C", "C", "C", "C", "C", "C", "C", "C", "C", "C", "C", "C", "C", "C", "C", "C", "C", "C", "C", "C", "C", "C", "C", "C", "C", "C", "C", "C", "C", "C", "C", "C", "C", "C", "C", "C", "C", "C", "C", "C", "C", "C", "C", "C", "C", "C", "C", "C", "C", "C", "C", "C", "C", "C", "C", "C", "C", "C", "C", "C", "C", "C", "C", "C", "C", "C", "C", "C", "C", "C", "C", "C", "C", "C", "C", "C", "C", "C", "C", "C", "C", "C", "C", "C", "C", "C", "C", "C", "C", "C", "C", "C", "C", "C", "C", "C", "C", "C", "C", "C", "C", "C", "C", "C", "C", "C", "C", "C", "C", "C", "C", "C", "C", "C", "C", "C", "C", "C", "C", "C", "C", "C", "C", "C", "C", "C", "C", "C", "C", "C", "C", "C", "C", "C", "C", "C", "C", "C", "C", "C", "C", "F", "F", "F", "F", "F", "F", "F", "F", "F", "F", "F", "F", "Pd", "Pd", "Pd", "Pd", "B", "B", "B", "B", "Pd", "Pd", "Pd", "Pd", "Pd", "Pd", "Pd", "Pd", "Pd", "Pd", "Pd", "Pd", "B", "B", "B", "B", "Pd", "Pd", "Pd", "Pd", "Pd", "Pd", "Pd", "Pd", "B", "B", "B", "B", "Pd", "Pd", "Pd", "Pd"], "cartesian_positions_angstrom": [[5.004, 6.552, -14.432], [4.183, 9.232, -14.425], [4.176, 3.883, -14.373], [5.015, 1.22, -14.376], [2.522, 7.224, -13.026], [1.624, 4.553, -13.0], [1.619, 9.901, -13.013], [2.529, 1.887, -12.988], [0.525, 8.062, -13.021], [3.628, 0.048, -12.984], [3.619, 5.374, -12.954], [0.516, 2.704, -12.925], [4.974, 6.489, -11.768], [4.191, 9.134, -11.76], [4.973, 1.113, -11.691], [4.228, 3.813, -11.685], [0.011, 3.064, -9.368], [3.775, 4.911, -9.386], [1.274, 4.913, -9.383], [0.009, 10.188, -9.389], [3.787, 8.466, -9.387], [1.271, 1.364, -9.382], [3.773, 1.355, -9.379], [2.523, 3.069, -9.362], [2.526, 10.183, -9.38], [1.269, 8.466, -9.394], [2.529, 6.618, -9.368], [0.004, 6.603, -9.353], [0.0, 0.026, -8.123], [1.261, 4.418, -8.118], [5.039, 3.591, -8.112], [2.525, 0.019, -8.126], [1.262, 0.846, -8.117], [2.524, 3.594, -8.111], [1.261, 7.985, -8.123], [3.779, 0.851, -8.116], [2.521, 7.146, -8.116], [3.78, 4.413, -8.114], [3.782, 7.978, -8.113], [5.042, 7.149, -8.101], [3.781, 1.796, -6.927], [2.518, 2.653, -6.924], [5.041, 2.655, -6.922], [3.782, 5.356, -6.92], [1.262, 1.787, -6.926], [1.262, 5.351, -6.92], [2.52, 6.209, -6.92], [1.262, 8.919, -6.924], [5.041, 6.214, -6.913], [2.52, 9.777, -6.924], [3.778, 8.915, -6.929], [0.002, 9.778, -6.93], [1.26, 8.01, -5.663], [1.263, 0.881, -5.664], [3.774, 0.885, -5.664], [3.783, 4.444, -5.668], [2.518, 7.123, -5.661], [2.517, -0.001, -5.667], [5.036, 3.558, -5.666], [5.039, 0.0, -5.668], [2.523, 3.562, -5.666], [3.783, 8.011, -5.662], [1.259, 4.446, -5.661], [5.042, 7.121, -5.658], [1.263, 8.898, -4.406], [2.519, 9.793, -4.404], [3.78, 8.898, -4.4], [3.78, 5.328, -4.406], [5.035, 2.668, -4.407], [5.034, 6.23, -4.401], [3.776, 1.772, -4.402], [1.259, 1.772, -4.408], [2.524, 6.226, -4.404], [2.518, 2.666, -4.407], [5.04, 9.791, -4.405], [1.262, 5.34, -4.406], [0.0, 7.121, -3.147], [3.777, 4.451, -3.147], [0.0, 0.0, -3.147], [3.777, 8.011, -3.147], [0.0, 3.561, -3.147], [3.777, 0.89, -3.147], [2.518, 7.121, -3.147], [1.259, 4.451, -3.147], [2.518, 0.0, -3.147], [1.259, 8.011, -3.147], [2.518, 3.561, -3.147], [1.259, 0.89, -3.147], [1.259, 8.902, -1.888], [0.0, 6.231, -1.888], [1.259, 1.78, -1.888], [0.0, 9.792, -1.888], [1.259, 5.341, -1.888], [0.0, 2.67, -1.888], [3.777, 8.902, -1.888], [2.518, 6.231, -1.888], [3.777, 1.78, -1.888], [2.518, 9.792, -1.888], [3.777, 5.341, -1.888], [2.518, 2.67, -1.888], [2.518, 0.0, -0.629], [1.259, 8.011, -0.629], [2.518, 3.561, -0.629], [1.259, 0.89, -0.629], [2.518, 7.121, -0.629], [1.259, 4.451, -0.629], [0.0, 0.0, -0.629], [3.777, 8.011, -0.629], [0.0, 3.561, -0.629], [3.777, 0.89, -0.629], [0.0, 7.121, -0.629], [3.777, 4.451, -0.629], [3.777, 1.78, 0.629], [2.518, 9.792, 0.629], [3.777, 5.341, 0.629], [2.518, 2.67, 0.629], [3.777, 8.902, 0.629], [2.518, 6.231, 0.629], [1.259, 1.78, 0.629], [0.0, 9.792, 0.629], [1.259, 5.341, 0.629], [0.0, 2.67, 0.629], [1.259, 8.902, 0.629], [0.0, 6.231, 0.629], [0.0, 3.561, 1.888], [3.777, 0.89, 1.888], [0.0, 7.121, 1.888], [3.777, 4.451, 1.888], [0.0, 0.0, 1.888], [3.777, 8.011, 1.888], [2.518, 3.561, 1.888], [1.259, 0.89, 1.888], [2.518, 7.121, 1.888], [1.259, 4.451, 1.888], [2.518, 0.0, 1.888], [1.259, 8.011, 1.888], [1.259, 5.341, 3.147], [0.0, 2.67, 3.147], [1.259, 8.902, 3.147], [0.0, 6.231, 3.147], [1.259, 1.78, 3.147], [0.0, 9.792, 3.147], [3.777, 5.341, 3.147], [2.518, 2.67, 3.147], [3.777, 8.902, 3.147], [2.518, 6.231, 3.147], [3.777, 1.78, 3.147], [2.518, 9.792, 3.147], [0.0, 7.122, 4.401], [3.774, 4.451, 4.401], [0.002, 0.0, 4.405], [1.261, 4.448, 4.4], [3.777, 8.01, 4.4], [2.519, 3.558, 4.405], [5.034, 3.564, 4.403], [1.256, 8.013, 4.402], [2.519, 0.001, 4.4], [1.26, 0.889, 4.401], [2.516, 7.124, 4.4], [3.779, 0.89, 4.401], [0.001, 6.23, 5.661], [3.777, 5.338, 5.663], [2.52, 2.666, 5.665], [1.256, 8.902, 5.662], [2.519, 6.23, 5.658], [5.036, 2.671, 5.66], [1.261, 5.338, 5.661], [3.776, 8.901, 5.66], [-0.002, 9.794, 5.666], [1.258, 1.78, 5.66], [2.516, 9.79, 5.66], [3.781, 1.779, 5.662], [2.519, 7.119, 6.917], [1.263, 8.011, 6.919], [2.517, 3.56, 6.923], [3.777, 8.012, 6.922], [1.261, 0.89, 6.923], [0.002, 7.123, 6.923], [1.259, 4.449, 6.924], [0.0, 10.689, 6.924], [3.778, 0.894, 6.926], [5.036, 3.56, 6.922], [2.52, 0.005, 6.918], [3.776, 4.449, 6.926], [2.518, 6.215, 8.176], [3.774, 1.798, 8.19], [2.522, 9.781, 8.18], [1.262, 8.918, 8.18], [2.515, 2.658, 8.183], [0.003, 9.782, 8.18], [-0.004, 6.219, 8.186], [1.255, 5.359, 8.184], [3.78, 8.92, 8.185], [0.002, 2.657, 8.185], [1.261, 1.797, 8.185], [3.776, 5.354, 8.189], [1.263, 7.976, 9.365], [2.521, 7.152, 9.357], [0.001, 7.152, 9.381], [2.518, 3.594, 9.374], [2.52, 0.032, 9.375], [0.004, 3.588, 9.379], [-0.001, 0.025, 9.383], [1.259, 0.85, 9.374], [1.261, 4.418, 9.376], [3.777, 7.983, 9.38], [3.778, 0.858, 9.382], [3.779, 4.419, 9.388], [2.52, 6.604, 10.608], [2.514, 3.052, 10.625], [0.005, 6.629, 10.629], [0.013, 3.062, 10.63], [1.255, 8.488, 10.631], [-0.003, 10.19, 10.634], [2.516, 10.196, 10.638], [3.784, 8.476, 10.645], [3.79, 1.364, 10.648], [1.259, 4.918, 10.644], [1.25, 1.357, 10.64], [3.787, 4.915, 10.654], [2.38, 1.073, 12.928], [1.607, 3.77, 12.939], [1.611, 9.088, 13.003], [2.391, 6.44, 13.015], [1.048, 2.183, 14.171], [2.977, 10.196, 14.194], [2.957, 4.842, 14.228], [1.029, 7.517, 14.262], [4.064, 3.004, 14.224], [-0.056, 0.339, 14.243], [4.969, 5.674, 14.261], [4.066, 8.349, 14.285], [2.426, 1.004, 15.62], [1.589, 3.666, 15.624], [2.405, 6.337, 15.678], [1.597, 9.018, 15.679], [4.08, 9.725, 16.793], [4.077, 4.376, 16.774], [-0.06, 1.71, 16.775], [-0.076, 7.05, 16.796], [3.268, 0.766, 17.544], [3.275, 6.087, 17.581], [0.736, 3.433, 17.552], [0.734, 8.76, 17.58], [2.553, 2.588, 18.282], [2.56, 7.923, 18.313], [1.456, 10.597, 18.29], [1.452, 5.254, 18.308], [3.969, 0.539, 19.549], [3.973, 5.875, 19.58], [0.038, 3.206, 19.558], [0.04, 8.544, 19.575], [3.248, 2.368, 20.28], [3.256, 7.696, 20.317], [0.752, 5.025, 20.314], [0.757, 10.379, 20.285], [2.454, 4.083, 21.086], [2.45, 9.418, 21.074], [1.561, 1.41, 21.072], [1.553, 6.749, 21.091]]}, "structure_relaxed_in_r2scan": {"lattice_angstrom": [[5.035, 0.0, 0.0], [0.0, 10.682, 0.0], [-0.083, 3.629, 37.574]], "species": ["Pd", "Pd", "Pd", "Pd", "Pd", "Pd", "Pd", "Pd", "B", "B", "B", "B", "Pd", "Pd", "Pd", "Pd", "F", "F", "F", "F", "F", "F", "F", "F", "F", "F", "F", "F", "C", "C", "C", "C", "C", "C", "C", "C", "C", "C", "C", "C", "C", "C", "C", "C", "C", "C", "C", "C", "C", "C", "C", "C", "C", "C", "C", "C", "C", "C", "C", "C", "C", "C", "C", "C", "C", "C", "C", "C", "C", "C", "C", "C", "C", "C", "C", "C", "C", "C", "C", "C", "C", "C", "C", "C", "C", "C", "C", "C", "C", "C", "C", "C", "C", "C", "C", "C", "C", "C", "C", "C", "C", "C", "C", "C", "C", "C", "C", "C", "C", "C", "C", "C", "C", "C", "C", "C", "C", "C", "C", "C", "C", "C", "C", "C", "C", "C", "C", "C", "C", "C", "C", "C", "C", "C", "C", "C", "C", "C", "C", "C", "C", "C", "C", "C", "C", "C", "C", "C", "C", "C", "C", "C", "C", "C", "C", "C", "C", "C", "C", "C", "C", "C", "C", "C", "C", "C", "C", "C", "C", "C", "C", "C", "C", "C", "C", "C", "C", "C", "C", "C", "C", "C", "C", "C", "C", "C", "C", "C", "C", "C", "C", "C", "C", "C", "C", "C", "C", "C", "C", "C", "C", "C", "C", "C", "C", "C", "C", "C", "F", "F", "F", "F", "F", "F", "F", "F", "F", "F", "F", "F", "Pd", "Pd", "Pd", "Pd", "B", "B", "B", "B", "Pd", "Pd", "Pd", "Pd", "Pd", "Pd", "Pd", "Pd", "Pd", "Pd", "Pd", "Pd", "B", "B", "B", "B", "Pd", "Pd", "Pd", "Pd", "Pd", "Pd", "Pd", "Pd", "B", "B", "B", "B", "Pd", "Pd", "Pd", "Pd"], "cartesian_positions_angstrom": [[4.999, 6.558, -14.944], [4.209, 9.231, -14.947], [4.2, 3.889, -14.935], [4.999, 1.22, -14.939], [2.543, 7.269, -13.522], [1.627, 4.6, -13.519], [1.624, 9.941, -13.514], [2.543, 1.931, -13.512], [0.578, 8.066, -13.538], [3.59, 0.055, -13.539], [3.592, 5.393, -13.524], [0.577, 2.723, -13.526], [4.956, 6.478, -12.282], [4.243, 9.146, -12.288], [4.954, 1.133, -12.277], [4.257, 3.806, -12.271], [0.012, 3.081, -9.367], [3.782, 4.918, -9.378], [1.273, 4.911, -9.373], [0.012, 10.199, -9.372], [3.786, 8.477, -9.381], [1.257, 1.367, -9.368], [3.786, 1.36, -9.374], [2.52, 3.089, -9.357], [2.51, 10.205, -9.363], [1.265, 8.489, -9.371], [2.528, 6.62, -9.348], [0.005, 6.64, -9.367], [0.007, 0.022, -8.126], [1.266, 4.425, -8.126], [5.043, 3.591, -8.122], [2.519, 0.025, -8.124], [1.262, 0.864, -8.123], [2.524, 3.593, -8.117], [1.267, 7.986, -8.129], [3.781, 0.859, -8.124], [2.522, 7.147, -8.121], [3.784, 4.425, -8.127], [3.78, 7.985, -8.127], [5.042, 7.154, -8.122], [3.781, 1.792, -6.923], [2.525, 2.66, -6.923], [5.039, 2.66, -6.925], [3.782, 5.354, -6.926], [1.266, 1.798, -6.926], [1.263, 5.355, -6.927], [2.522, 6.219, -6.923], [1.265, 8.915, -6.93], [5.041, 6.224, -6.926], [2.522, 9.784, -6.925], [3.778, 8.912, -6.923], [0.004, 9.78, -6.923], [1.263, 8.014, -5.665], [1.263, 0.893, -5.665], [3.782, 0.889, -5.663], [3.778, 4.451, -5.668], [2.52, 7.119, -5.662], [2.522, -0.002, -5.663], [5.039, 3.563, -5.667], [5.04, -0.001, -5.663], [2.521, 3.561, -5.666], [3.777, 8.012, -5.662], [1.264, 4.451, -5.67], [5.037, 7.122, -5.663], [1.26, 8.903, -4.404], [2.518, 9.793, -4.404], [3.777, 8.904, -4.405], [3.776, 5.341, -4.408], [5.038, 2.675, -4.408], [5.039, 6.229, -4.405], [3.779, 1.784, -4.406], [1.262, 1.785, -4.404], [2.515, 6.229, -4.404], [2.521, 2.675, -4.407], [5.036, 9.792, -4.405], [1.26, 5.334, -4.409], [0.0, 7.121, -3.147], [3.777, 4.451, -3.147], [0.0, 0.0, -3.147], [3.777, 8.011, -3.147], [0.0, 3.561, -3.147], [3.777, 0.89, -3.147], [2.518, 7.121, -3.147], [1.259, 4.451, -3.147], [2.518, 0.0, -3.147], [1.259, 8.011, -3.147], [2.518, 3.561, -3.147], [1.259, 0.89, -3.147], [1.259, 8.902, -1.888], [0.0, 6.231, -1.888], [1.259, 1.78, -1.888], [0.0, 9.792, -1.888], [1.259, 5.341, -1.888], [0.0, 2.67, -1.888], [3.777, 8.902, -1.888], [2.518, 6.231, -1.888], [3.777, 1.78, -1.888], [2.518, 9.792, -1.888], [3.777, 5.341, -1.888], [2.518, 2.67, -1.888], [2.518, 0.0, -0.629], [1.259, 8.011, -0.629], [2.518, 3.561, -0.629], [1.259, 0.89, -0.629], [2.518, 7.121, -0.629], [1.259, 4.451, -0.629], [0.0, 0.0, -0.629], [3.777, 8.011, -0.629], [0.0, 3.561, -0.629], [3.777, 0.89, -0.629], [0.0, 7.121, -0.629], [3.777, 4.451, -0.629], [3.777, 1.78, 0.629], [2.518, 9.792, 0.629], [3.777, 5.341, 0.629], [2.518, 2.67, 0.629], [3.777, 8.902, 0.629], [2.518, 6.231, 0.629], [1.259, 1.78, 0.629], [0.0, 9.792, 0.629], [1.259, 5.341, 0.629], [0.0, 2.67, 0.629], [1.259, 8.902, 0.629], [0.0, 6.231, 0.629], [0.0, 3.561, 1.888], [3.777, 0.89, 1.888], [0.0, 7.121, 1.888], [3.777, 4.451, 1.888], [0.0, 0.0, 1.888], [3.777, 8.011, 1.888], [2.518, 3.561, 1.888], [1.259, 0.89, 1.888], [2.518, 7.121, 1.888], [1.259, 4.451, 1.888], [2.518, 0.0, 1.888], [1.259, 8.011, 1.888], [1.259, 5.341, 3.147], [0.0, 2.67, 3.147], [1.259, 8.902, 3.147], [0.0, 6.231, 3.147], [1.259, 1.78, 3.147], [0.0, 9.792, 3.147], [3.777, 5.341, 3.147], [2.518, 2.67, 3.147], [3.777, 8.902, 3.147], [2.518, 6.231, 3.147], [3.777, 1.78, 3.147], [2.518, 9.792, 3.147], [-0.001, 7.119, 4.408], [3.78, 4.451, 4.406], [-0.002, -0.001, 4.405], [1.259, 4.449, 4.404], [3.777, 8.013, 4.408], [2.52, 3.561, 4.406], [5.036, 3.557, 4.408], [1.26, 8.009, 4.405], [2.518, -0.002, 4.407], [1.258, 0.89, 4.406], [2.52, 7.119, 4.407], [3.775, 0.892, 4.407], [0.001, 6.229, 5.666], [3.779, 5.338, 5.666], [2.518, 2.67, 5.664], [1.261, 8.902, 5.663], [2.518, 6.227, 5.664], [5.035, 2.67, 5.667], [1.258, 5.338, 5.664], [3.778, 8.903, 5.666], [0.001, 9.792, 5.664], [1.258, 1.781, 5.665], [2.519, 9.793, 5.667], [3.776, 1.78, 5.667], [2.518, 7.12, 6.921], [1.259, 8.011, 6.923], [2.519, 3.561, 6.921], [3.778, 8.011, 6.923], [1.259, 0.89, 6.922], [0.0, 7.121, 6.922], [1.26, 4.449, 6.924], [0.001, 10.681, 6.922], [3.776, 0.887, 6.923], [5.036, 3.561, 6.923], [2.516, 0.0, 6.925], [3.778, 4.45, 6.925], [2.519, 6.22, 8.183], [3.778, 1.791, 8.181], [2.519, 9.781, 8.183], [1.26, 8.914, 8.183], [2.519, 2.659, 8.18], [0.001, 9.779, 8.18], [0.001, 6.218, 8.181], [1.26, 5.352, 8.182], [3.777, 8.913, 8.184], [-0.0, 2.657, 8.18], [1.259, 1.792, 8.182], [3.778, 5.352, 8.185], [1.258, 7.978, 9.379], [2.523, 7.148, 9.382], [-0.002, 7.145, 9.382], [2.522, 3.591, 9.377], [2.52, 0.031, 9.379], [-0.002, 3.584, 9.378], [-0.003, 0.023, 9.381], [1.256, 0.859, 9.379], [1.258, 4.418, 9.379], [3.78, 7.988, 9.386], [3.779, 0.868, 9.384], [3.78, 4.428, 9.389], [2.525, 6.625, 10.624], [2.521, 3.08, 10.62], [-0.008, 6.646, 10.624], [-0.007, 3.075, 10.618], [1.255, 8.482, 10.628], [-0.007, 10.191, 10.618], [2.515, 10.208, 10.624], [3.784, 8.482, 10.63], [3.777, 1.375, 10.627], [1.27, 4.916, 10.629], [1.262, 1.362, 10.626], [3.776, 4.926, 10.632], [2.349, 1.068, 13.44], [1.647, 3.741, 13.44], [1.644, 9.078, 13.451], [2.359, 6.411, 13.452], [0.989, 2.151, 14.694], [3.011, 10.162, 14.697], [3.012, 4.82, 14.705], [0.988, 7.49, 14.709], [4.061, 2.945, 14.67], [-0.061, 0.275, 14.679], [4.976, 5.616, 14.672], [4.06, 8.288, 14.68], [2.397, 0.988, 16.102], [1.609, 3.656, 16.101], [2.388, 6.328, 16.11], [1.609, 9.0, 16.111], [4.102, 9.756, 17.199], [4.102, 4.415, 17.188], [-0.096, 1.744, 17.194], [-0.104, 7.086, 17.193], [3.269, 0.773, 18.005], [3.27, 6.108, 18.011], [0.733, 3.443, 18.005], [0.733, 8.778, 18.011], [2.562, 2.615, 18.722], [2.562, 7.951, 18.729], [1.442, 10.623, 18.725], [1.439, 5.284, 18.726], [3.96, 0.559, 20.004], [3.959, 5.896, 20.01], [0.044, 3.226, 20.005], [0.041, 8.569, 20.009], [3.251, 2.399, 20.723], [3.253, 7.734, 20.732], [0.751, 5.064, 20.729], [0.75, 10.41, 20.726], [2.422, 4.096, 21.537], [2.422, 9.437, 21.529], [1.584, 1.426, 21.534], [1.577, 6.767, 21.533]]}}], "notes_on_the_results": {"notes": ["the relaxation of cell 1 stopped before it had settled, so those values aren't a fully relaxed interface's", "the search could add or remove atoms at the chemical potentials given, as if from a reservoir, and the interface energy includes what that gained; had the two crystals been their only source, with pure elements left over, the same cells would give −3.07 J/m², or less if those elements reacted in turn"]}, "run_times": ["structure search with the learned potential PET-MAD, 2 runs (220 to 260 atoms): 1,720 to 1,798 s each on 16 vCPUs (AMD EPYC).", "r²SCAN relaxation in our DFT code (260 atoms): 1,523 s on 16 vCPUs (AMD EPYC).", "r²SCAN single point in our DFT code (260 atoms): 3,048 s on 16 vCPUs (AMD EPYC)."]}